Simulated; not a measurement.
{"formula": "Zr8Co3Au", "space_group": "C222", "property": "magnetic ground state among collinear orders", "method": {"name": "r²SCAN", "program": "dft", "known_error": "On metals of V to Ni other than oxides and halides in our tests, it told rightly whether a magnet has a net moment or is an antiferromagnet in 82 of 96, made strong magnets' net moments 14% too large on average, and gave moments to 13 of 22 that have no magnetic order. Its competing phases and elements may have used any of our builds. Put on one zero, their energies agreed within 0.13 meV per atom in nine of ten, but about one magnetic run in fifty ended in another state."}, "notes": ["The moments are spins alone, and a site's is that within a sphere whose radius is about 0.4 of its atom's shortest bond.", "A label such as Zr1 counts that element's sites, in the structure's order.", "The values with spin–orbit coupling rest on a further run, with no atom moved and the spins started along c. All the others leave it out.", "Moments that are too large can reverse the polarisation's sign, as they do in iron.", "r²SCAN puts the magnetic metals Cr, Fe and Co too low in energy beside many of their compounds, so one that has been made can seem unstable, most of all where that element is among its competing phases.", "In our tests r²SCAN made most magnetic metals' net moments too large, a few by over half. A weak moment can be several times too large, and even a large one may not be real."], "caution": "Some of these results are doubtful; see the notes after them.", "values": {"magnetic_order": "ferrimagnetic", "kind_of_order_is_decided_in_this_method": false, "net_moment_μB_per_formula_unit": 1.0, "magnetisation_T": 0.051, "site_moments_μB": {"Zr1": -0.15, "Zr3": 0.03, "Co1": -0.39, "Co2": 0.55, "Co3": 1.24}, "spin_polarisation_at_fermi_level_percent": -6, "with_spin_orbit": {"sizes_of_spin_moments_μB": {"Co": {"from": 0.35, "to": 1.23}}, "net_spin_moment_μB_per_formula_unit": 1.08}, "without_it_on_the_same_k_points": {"sizes_of_spin_moments_μB": {"Co": {"from": 0.35, "to": 1.24}}, "net_spin_moment_μB_per_formula_unit": 1.07}, "list_of_orders": [{"order": "parallel spins on Co2 and Co3 with Co1 opposed", "energy_meV_per_magnetic_atom": 0}, {"order": "spins opposed in all of the Co1–Co2 pairs at 2.75 Å, none at 4.58 Å, all of the Co2–Co3 pairs at 4.59 Å, all of the Co1–Co1 pairs at 5.34 Å and all of the Co1–Co3 pairs at 6.48 Å", "energy_meV_per_magnetic_atom": 1.4}, {"order": "spins opposed in all of the Co1–Co2 pairs at 2.75 Å, all at 4.58 Å, half of the Co2–Co3 pairs at 4.59 Å, none of the Co1–Co1 pairs at 5.34 Å and half of the Co1–Co3 pairs at 6.48 Å (0.2 to 1.2 μB on Co)", "energy_meV_per_magnetic_atom": 5.4}]}, "structure": {"cell": {"a": 5.492, "b": 9.151, "c": 9.171}, "sites": [["Zr", "4k", 0.25, 0.25, 0.591], ["Zr", "4k", 0.25, 0.25, 0.9214], ["Zr", "8l", 0.2445, 0.4188, 0.2353], ["Co", "2a", 0, 0, 0], ["Co", "2b", 0, 0.5, 0], ["Co", "2c", 0.5, 0, 0.5], ["Au", "2d", 0, 0, 0.5]], "relaxed_in": "r²SCAN", "starting_structure": "a calculated one, made by putting other elements into a structure from the Materials Project or the Crystallography Open Database and relaxing it with the learned potential PET-OMat"}, "ground_state": {"method": "r²SCAN", "program": "dft", "energy_above_hull_meV_per_atom": 74}, "notes_on_the_results": {"notes": ["By their coarse meshes of k-points, the list's energies can be several meV off.", "The polarisation is averaged over about 0.1 eV, and is negative since it favours the minority spin.", "The magnetic order is undecided, since the lowest states are too close to rank with confidence. One of them has opposed spins and no net moment, and the values are for another.", "This is the lowest state found from 18 collinear starts. The list's distances and energies, per magnetic atom, are from rougher runs with fewer k-points, on the structure relaxed from parallel spins. With the two compared states relaxed and with the full k-points, the best other state lies within 0.1 meV per magnetic atom of it. The list leaves out further states, from +9.6 up. The atoms that count as magnetic here are 2/3 of the Co."]}}